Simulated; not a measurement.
{"subject": "Segregation of Al in place of Ti to the (131) twin boundary of TiSi2 (C54)", "series": ["Guests in place of Ti at the (131) twin boundary of TiSi2 (C54), in which the guest changes", "Al in place of Ti at the grain boundaries of TiSi2 (C54), in which the boundary changes"], "method": "Plane-wave PAW r²SCAN, at a cutoff of 360 eV, with no spin–orbit coupling, zero-point energy or entropy. The periodic cell has 144 sites and one guest for every 0.73 nm² of the boundary, 8.3 Å from its images. Its size is fixed, and its second boundary, whose atoms are held, is 13.7 Å away. The learned potential PET-MAD proposed forms at the boundary from 48 starts. r²SCAN relaxed 6 of those forms, mostly the likeliest to be lowest. The perfect crystal, in a cell of 96 sites, was searched likewise. Throughout, the perfect crystal included, the guest replaces one Ti atom. It may prefer another sort of site, which isn't compared here. A guest beside a vacancy wasn't tried, and a large one may lie lower there. Relaxations ran to 0.015 eV/Å, looser than the program's default, on 5 k-points with a Gaussian smearing of 0.25 eV. Each energy is a single point on 27 k-points, at a smearing of 0.15 eV, with a search for lower electronic states, extrapolated to no smearing. In those the program solves a few k-points and interpolates to the rest, which isn't its default, and the search's trials take a coarser mesh. The other cells' meshes are about as dense. The other methods are such single points on r²SCAN's lowest structures, scaled to their own volume of TiSi2: PBEsol (330 eV, lengths × 0.996) and RPBE (330 eV, lengths × 1.0114). Neighbours are an element's atoms up to 1.25 times as far as its nearest. A segregation energy is a form's energy less that of the guest's lowest form in the perfect crystal, so a negative one means that the boundary binds it. Whether the guest would dissolve or precipitate isn't tested.", "known_errors": "In our tests on 6 cases in conducting compounds, twice the area moved the lowest segregation energy by 0.03 eV on average (3% of the mean size, and at most 0.05 eV), and the change in the work of separation by 0.02 eV on average (2% of the mean size, and at most 0.03 eV). Harder searches on other potentials found a form over 0.05 eV lower, in the bulk or at the boundary, in 1 of 20 random cases, and on the faces in 1 of 20. The wider cells were of NiAl, RuAl and TiN, the searches were in those, ZrN and TaN, and neither had a silicide or an antisite.", "lab_check": "Too few measurements could be compared to pass or fail our segregation energies in conducting compounds. Against the only one, a loosely measured free energy in NiAl, r²SCAN bound the guest too strongly, by 438% of the measured size.", "clean_boundary": {"method": "r²SCAN", "crystal": "C54", "disorientation_deg": 66.71, "energy_J_m2": 0.543, "excess_volume_A": -0.03, "work_of_separation_J_m2": 3.09, "roomiest_hole_radius_A": 1.89, "roomiest_hole_radius_in_the_bulk_A": 1.74, "repeat_in_coincidence_cells": 1, "found_by": "A search of 1,175 trials on interatomic potentials, ranked by the learned PET-MAD, varied the grains' slide, the boundary's number of atoms and its repeat, at the crystal's composition. r²SCAN relaxed the lowest candidates, and this is the lowest of those that ended soundly, or the simplest that ties with it."}, "in_the_perfect_crystal": [{"form": "in place of Ti", "r²SCAN": {"site_without_the_guest": {"neighbours": "10 Si at a mean 2.67 Å and 4 Ti at a mean 3.19 Å", "Voronoi_volume_A3": 14.0}, "guest_to_neighbours_A": {"Si": [2.6, 2.6, 2.6, 2.6, 2.83, 2.83, 2.83, 2.83, 2.88, 2.89], "Ti": [3.18, 3.18, 3.18, 3.19]}, "guest_Voronoi_volume_A3": 15.1, "largest_move_of_the_host_A": 0.11, "guest_Bader_charge_e": 1.82}}], "at_the_boundary": [{"form": "in place of Ti, 1.0 Å from the plane", "such_places_per_nm2": 2.74, "r²SCAN": {"site_without_the_guest": {"neighbours": "9 Si at a mean 2.63 Å and 5 Ti at a mean 3.28 Å", "Voronoi_volume_A3": 14.2}, "guest_to_neighbours_A": {"Si": [2.53, 2.6, 2.62, 2.63, 2.64, 2.65, 2.74, 2.75, 2.75], "Ti": [2.95, 3.14, 3.16, 3.24]}, "guest_Voronoi_volume_A3": 14.3, "largest_move_of_the_host_A": 0.19, "guest_Bader_charge_e": 1.84, "segregation_energy_eV": -0.56}}, {"form": "in place of Ti, 1.8 Å from the plane (the roomiest site)", "such_places_per_nm2": 2.74, "r²SCAN": {"site_without_the_guest": {"neighbours": "10 Si at a mean 2.68 Å and 4 Ti at a mean 3.33 Å", "Voronoi_volume_A3": 14.3}, "guest_off_that_site_A": 0.34, "guest_to_neighbours_A": {"Si": [2.51, 2.51, 2.63, 2.65, 2.67, 2.67, 2.73, 2.88, 2.95, 3.0], "Ti": [2.98, 2.99, 3.28]}, "guest_Voronoi_volume_A3": 14.5, "largest_move_of_the_host_A": 0.19, "guest_Bader_charge_e": 1.87, "segregation_energy_eV": -0.51}}, {"form": "in place of Ti, 1.3 Å from the plane", "such_places_per_nm2": 2.74, "r²SCAN": {"site_without_the_guest": {"neighbours": "9 Si at a mean 2.62 Å and 5 Ti at a mean 3.17 Å", "Voronoi_volume_A3": 14.0}, "guest_to_neighbours_A": {"Si": [2.52, 2.55, 2.59, 2.65, 2.72, 2.75, 2.76, 2.77, 2.78], "Ti": [3.01, 3.04, 3.07, 3.11, 3.43]}, "guest_Voronoi_volume_A3": 14.5, "largest_move_of_the_host_A": 0.16, "guest_Bader_charge_e": 1.9, "segregation_energy_eV": -0.22}}, {"form": "in place of Ti, 0.4 Å from the plane", "such_places_per_nm2": 2.74, "r²SCAN": {"site_without_the_guest": {"neighbours": "10 Si at a mean 2.65 Å and 4 Ti at a mean 3.20 Å", "Voronoi_volume_A3": 14.0}, "guest_to_neighbours_A": {"Si": [2.58, 2.63, 2.69, 2.69, 2.76, 2.8, 2.82, 2.83, 2.86, 2.98], "Ti": [2.95, 3.1, 3.12, 3.35]}, "guest_Voronoi_volume_A3": 15.2, "largest_move_of_the_host_A": 0.33, "guest_Bader_charge_e": 1.76, "segregation_energy_eV": -0.15}}, {"form": "in place of Ti, 2.6 Å from the plane", "such_places_per_nm2": 2.74, "r²SCAN": {"site_without_the_guest": {"neighbours": "10 Si at a mean 2.67 Å and 4 Ti at a mean 3.19 Å", "Voronoi_volume_A3": 14.1}, "guest_to_neighbours_A": {"Si": [2.58, 2.58, 2.59, 2.6, 2.78, 2.79, 2.81, 2.83, 2.87, 2.87], "Ti": [3.11, 3.14, 3.16, 3.23]}, "guest_Voronoi_volume_A3": 14.8, "largest_move_of_the_host_A": 0.1, "guest_Bader_charge_e": 1.88, "segregation_energy_eV": -0.04}}, {"form": "in place of Ti, 3.6 Å from the plane (the tightest site)", "such_places_per_nm2": 2.74, "r²SCAN": {"site_without_the_guest": {"neighbours": "10 Si at a mean 2.66 Å and 4 Ti at a mean 3.22 Å", "Voronoi_volume_A3": 13.9}, "guest_to_neighbours_A": {"Si": [2.53, 2.57, 2.63, 2.64, 2.73, 2.75, 2.75, 2.75, 2.84, 2.88], "Ti": [3.05, 3.1, 3.25, 3.41]}, "guest_Voronoi_volume_A3": 14.5, "largest_move_of_the_host_A": 0.12, "guest_Bader_charge_e": 1.97, "segregation_energy_eV": 0.22}}], "lowest_form": {"segregation_energy_eV": {"r²SCAN": -0.56, "PBEsol": -0.61, "RPBE": -0.59}, "agreement": "The methods agree on the sign. In r²SCAN, PBEsol and RPBE the boundary binds the guest. They span 0.05 eV, or 8% of the largest."}, "cohesion": {"method": "The cell is parted at the weakest cut that was found for the clean boundary (others may be as weak) by 13 Å of vacuum, with a dipole correction, and relaxed. The change in the work of separation is the guest's energy on the faces less that in its lowest form at the boundary (Rice and Wang's measure), so a positive one strengthens it and a negative one embrittles it. This is ideal brittle parting, with no plasticity, and it matters only as far as the guest gathers there. r²SCAN relaxed 2 of the potential's forms on the faces.", "lab_check": "Too few measurements could be compared to pass or fail our changes to cohesion in conducting compounds. r²SCAN had the right sign for 0 of 2 guests that mechanical tests find to strengthen NiAl's boundaries, or for 2 of 2 with the guest left where the cut finds it. No other compound was checked.", "with_the_guest_in_its_lowest_form_on_or_just_under_either_face": {"form": "in place of Ti, 0.3 Å beneath the outermost plane of a face that ends in Si and Ti", "r²SCAN": {"site_without_the_guest": {"neighbours": "7 Si at a mean 2.67 Å and 2 Ti at a mean 3.12 Å"}, "guest_to_neighbours_A": {"Si": [2.57, 2.58, 2.61, 2.64, 2.71, 2.89, 2.94], "Ti": [2.89, 3.01]}, "largest_move_of_the_host_A": 0.23, "guest_Bader_charge_e": 1.45, "change_in_work_function_eV": 0.19, "segregation_energy_eV": -2.2}, "change_in_work_of_separation_eV_per_guest": {"r²SCAN": -1.64, "PBEsol": -1.56, "RPBE": -1.44}, "at_this_coverage": {"r²SCAN": {"J_m2": -0.36, "percent_of_the_clean_work": -11.6}}, "agreement": "The methods agree on the sign. In r²SCAN, PBEsol and RPBE it lowers the work of separation of the boundary. They span 0.20 eV, or 12% of the largest."}, "with_the_guest_left_where_that_cut_finds_it": {"form": "in place of Ti, 0.7 Å beneath the outermost plane of a face that ends in Si and Ti, though open to the vacuum", "r²SCAN": {"site_without_the_guest": {"neighbours": "8 Si at a mean 2.61 Å and 3 Ti at a mean 3.18 Å"}, "guest_to_neighbours_A": {"Si": [2.56, 2.57, 2.65, 2.67, 2.7, 2.71, 2.73, 2.81], "Ti": [3.04, 3.07, 3.26]}, "largest_move_of_the_host_A": 0.22, "guest_Bader_charge_e": 1.73, "change_in_work_function_eV": 0.03, "segregation_energy_eV": -0.98}, "change_in_work_of_separation_eV_per_guest": {"r²SCAN": -0.42, "PBEsol": -0.37, "RPBE": -0.35}, "at_this_coverage": {"r²SCAN": {"J_m2": -0.09, "percent_of_the_clean_work": -3.0}}, "agreement": "The methods agree on the sign. In r²SCAN, PBEsol and RPBE it lowers the work of this parting, which isn't the easiest. They span 0.07 eV, or 17% of the largest."}}, "structure": {"about": "The lowest form at the boundary, relaxed in r²SCAN, in Å, from the guest outwards. The boundary is normal to z.", "cell": [[6.264, 7.484, 0.0], [-3.506, 7.484, 0.0], [0.0, 0.0, 27.433]], "atoms": "Al 0.00 0.00 0.00; Si 1.37 1.36 1.64; Si 2.43 0.37 -0.84; Si -1.21 -2.17 -0.83; Si -1.13 1.04 2.14; Si 0.26 -0.67 -2.54; Si -2.47 0.35 -0.88; Si 0.12 -1.60 2.22; Si 1.23 -2.44 -0.28; Si -1.06 2.53 -0.06; Ti -2.32 -1.14 1.44; Ti 2.54 -1.13 1.46; Ti -0.96 1.71 -2.48; Ti 1.38 2.83 -0.78; Si 1.47 1.38 -3.11; Ti -2.19 -1.15 -3.11; Si -1.16 -3.58 1.41; Si 1.39 -0.14 3.79; Si -3.54 1.33 1.53; Si 0.22 3.89 1.51; Ti 2.71 -1.12 -3.05; Si 3.81 1.01 2.05; Si -3.70 -2.46 -0.22; Ti 0.21 2.33 3.83; Si 1.39 -3.37 -2.64; Ti -1.05 -0.55 4.37; Ti 1.27 -4.03 2.06; Ti 0.02 -4.63 -0.79; Si -1.09 -3.61 -2.99; Si -3.40 1.42 -3.12; Ti 2.67 3.47 2.05; Si 0.30 3.90 -2.95; Si -0.96 0.22 -4.84; Ti 3.90 1.73 -2.52; Si -3.50 -0.15 3.79; Si -2.34 -2.69 3.82; Ti 0.21 -2.27 -4.75; Si 0.10 -3.03 4.34; Si 0.17 5.25 -0.76; Si -2.24 1.93 4.41; Si 2.54 -2.69 3.85; Si 2.66 1.94 4.39; Si 1.48 -0.13 -5.33; Si 2.77 4.11 -2.59; Si -2.42 -5.09 -0.06; Ti 3.83 -0.54 4.35; Ti 0.31 2.35 -5.39; Si -2.13 2.74 -4.81; Si 2.76 2.73 -4.79; Si 0.21 0.79 6.13; Si 3.92 0.22 -4.86; Si -3.41 -0.14 -5.37; Si 1.49 4.47 4.33; Si -2.23 -2.67 -5.41; Ti 1.38 -1.69 6.10; Si 1.50 5.96 2.12; Ti -1.17 -5.17 3.81; Si 2.66 -2.65 -5.39; Si -0.95 3.34 6.05; Si -2.23 0.44 6.63; Si -1.06 -2.08 6.69; Si 2.66 0.45 6.62; Ti -3.51 -1.68 6.09; Si -0.96 -1.26 -7.05; Ti 1.59 5.21 -4.75; Ti 1.49 2.93 6.65; Ti -2.13 1.22 -7.09; Ti -1.07 -5.14 -5.39; Si 1.67 6.85 -2.67; Ti 1.40 7.43 -0.18; Si -2.33 -4.15 6.04; Ti 2.75 1.22 -7.08; Si 0.31 0.82 -7.69; Ti 1.49 -1.65 -7.64; Si 0.21 -3.78 -7.12; Ti 0.11 -4.55 6.66; Si 1.59 3.71 -7.11; Si -0.85 3.36 -7.62; Si 0.21 -0.68 8.35; Ti -3.39 -1.65 -7.66; Ti -0.95 1.80 8.35; Si 0.32 5.41 6.69; Si -2.23 -4.13 -7.62; Si 1.40 -3.20 8.39; Si -1.17 -6.70 6.12; Si 1.49 1.41 8.94; Ti -2.23 -1.06 8.97; Ti 3.93 1.80 8.34; Ti 2.65 -1.06 8.97; Si 0.43 6.22 -7.05; Si -1.03 -3.56 8.88; Si -2.12 -0.30 -9.40; Si -3.40 1.41 8.94; Si 0.35 3.93 8.87; Si 1.59 2.22 -9.34; Si 2.76 -0.31 -9.40; Si 2.78 4.28 8.38; Ti -0.97 -2.78 -9.37; Si 0.32 -0.64 -9.90; Ti -0.86 1.84 -9.92; Si -1.06 -6.66 -7.70; Ti 0.41 4.71 -9.37; Si 1.47 -3.17 -9.94; Si 0.21 -5.26 -9.34; Si -0.94 0.22 10.78; Si 1.59 6.80 8.35; Si -4.56 -0.64 -9.90; Ti 0.16 -2.24 10.73; Si -2.13 2.71 10.65; Si 1.47 0.02 11.11; Si 2.85 4.31 -9.95; Si 2.76 2.71 10.65; Ti 0.33 2.40 11.19; Si 3.94 0.22 10.78; Si -2.29 -2.72 10.99; Si 2.59 -2.72 10.99; Si -3.42 0.02 11.11; Ti -2.23 -5.65 -9.92; Ti 1.58 0.70 -11.67; Si -2.15 -1.79 -11.61; Ti 1.54 5.25 10.73; Si 2.74 -1.79 -11.61; Si 0.43 3.16 -11.67; Ti -3.31 0.70 -11.67; Si -0.87 0.28 -12.24; Ti -1.05 -5.09 11.19; Ti 0.30 -2.18 -12.28; Si -0.95 -4.32 -11.68; Si -2.00 2.83 -12.17; Si 2.88 2.83 -12.17; Si 4.01 0.27 -12.24; Si -0.85 -1.09 12.98; Ti -2.05 1.30 12.94; Ti 2.83 1.30 12.94; Ti 1.68 5.30 -12.28; Si 0.39 -3.80 12.94; Si 1.77 3.69 12.94; Si 1.63 -0.89 13.46; Si 0.37 1.73 13.66; Si -3.25 -0.89 13.46; Ti -2.09 -3.28 13.49; Ti -0.71 4.20 13.49; Si 0.52 6.40 12.98; Si -1.01 -5.76 13.66"}, "run_times": ["relaxations with the learned potential PET-MAD, which propose the guest's sites, 3 runs (96 to 144 atoms): 46 to 338 s each on 16 vCPUs (AMD EPYC).", "r²SCAN relaxation, 14 runs (96 to 144 atoms): 70 to 651 s each on 8 vCPUs (AMD EPYC, Intel Xeon).", "r²SCAN single point, with a search for lower electronic states, in the DFT code, 2 runs (96 atoms): 284 to 335 s each on 8 vCPUs (AMD EPYC).", "PBEsol stresses of the perfect crystal, for its lattice, in the DFT code (6 atoms): 76 s on 16 vCPUs (AMD EPYC).", "PBEsol single point, with a search for lower electronic states, in the DFT code, 2 runs (96 atoms): 154 to 220 s each on 8 vCPUs (AMD EPYC).", "RPBE stresses of the perfect crystal, for its lattice, in the DFT code (6 atoms): 59 s on 16 vCPUs (AMD EPYC).", "RPBE single point, with a search for lower electronic states, in the DFT code, 2 runs (96 atoms): 143 to 164 s each on 8 vCPUs (AMD EPYC, Intel Xeon).", "r²SCAN single point, with a search for lower electronic states, in the DFT code, 2 runs (144 atoms): 28 to 53 s each on one H200.", "r²SCAN single point, with a search for lower electronic states, in the DFT code, 6 runs (144 atoms): 314 to 2,081 s each on 16 vCPUs (AMD EPYC, Intel Xeon).", "PBEsol single point, with a search for lower electronic states, in the DFT code (144 atoms): 304 s on 16 vCPUs (AMD EPYC).", "PBEsol single point, with a search for lower electronic states, in the DFT code (144 atoms): 16 s on one H200.", "RPBE single point, with a search for lower electronic states, in the DFT code (144 atoms): 578 s on 16 vCPUs (Intel Xeon).", "RPBE single point, with a search for lower electronic states, in the DFT code, 2 runs (144 atoms): 17 to 21 s each on one H200.", "r²SCAN single point, with a search for lower electronic states, in the DFT code, 2 runs (144 atoms): 45 s each on one H100.", "PBEsol single point, with a search for lower electronic states, in the DFT code, 3 runs (144 atoms): 22 to 32 s each on one H100.", "RPBE single point, with a search for lower electronic states, in the DFT code, 2 runs (144 atoms): 29 to 33 s each on one H100."]}